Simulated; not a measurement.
{"formula": "Ca2Bi2Se5", "space_group": "P-3m1", "property": "orbital make-up of the electronic states", "method": {"name": "r²SCAN+rVV10, with Löwdin's projections of the states", "program": "our DFT code", "known_error": "In our tests on 61 crystals, our DFT code and VASP agreed within 0.05 eV on a centre and 1 point on a share nine times in ten, but another choice of orbitals often changes a share by 10 to 60% of itself, and typically moves a centre by 0.1 eV, or by 0.3 for an early metal's d and 0.7 for a metal's p."}, "notes": ["Our DFT code projects the states on free atoms' orbitals, made orthogonal by Löwdin's method, and our own script averages over energy, so counts and shares are approximate.", "A shell's centre is the mean energy of the middle 80% of its filled states, over all its element's atoms, and its marks are the means around their 10% and 90% points. Its count includes its share of the bonds, so a formally empty shell has one too.", "Energies are from the valence-band top, and states are counted down to −17 eV. A shell may have gaps between its marks, so its centre is a mean and needn't be a level. Weight in a distant band can pull a mark far out, and the centre too.", "The shares of the highest filled and the lowest empty state are means over any states that are degenerate with them. Those within 0.3 eV can differ, since a flatter band nearby can outweigh that state.", "The rest of the states lies in shells that aren't named, such as most elements' outer s, or in no orbital, as between the atoms. Most metals' empty p shells aren't projected on, so their neighbours' counts and shares take in part of that weight.", "The empty d shell of Ca is projected on for the shares, and not for the counts.", "The d shell of Ca is wide enough to take in part of the neighbours' states, so its weight in the filled states can be too high.", "These states are calculated without spin–orbit coupling, which would split Bi 6p and Se 4p, and could mix or swap the make-up of the band edges.", "The remaining notes are on the crystal's structure and ground state.", "The ground state's two gaps alone don't show whether spin–orbit coupling has inverted the bands.", "Without spin–orbit coupling, the gap in r²SCAN+rVV10 of a compound of Pb, Bi or Po can be far wider than the real one, as it is in PbTe and Bi₂Te₃.", "With spin–orbit coupling a gap in r²SCAN+rVV10 is usually too narrow, unless the bands are inverted, so it needn't be nearer the real one than the gap without."], "structure": {"cell": {"a": 4.163, "c": 16.638}, "sites": [["Ca", "2d", "1/3", "2/3", 0.1027], ["Bi", "2c", 0, 0, 0.3227], ["Se", "1a", 0, 0, 0], ["Se", "2d", "1/3", "2/3", 0.4147], ["Se", "2d", "1/3", "2/3", 0.7955]], "relaxed_in": "r²SCAN+rVV10", "starting_structure": "a calculated one, made by putting other elements into a structure from the Materials Project or the Crystallography Open Database and relaxing it with the learned potential PET-OMat"}, "values": {"filled_shells": {"Bi 6s": {"electrons_per_atom": 2.0, "centre_eV": -10.36, "lower_mark_eV": -13.6, "upper_mark_eV": -3.8}, "Bi 6p": {"electrons_per_atom": 2.3, "centre_eV": null, "lower_mark_eV": null, "upper_mark_eV": -2.0}, "Se 4p": {"electrons_per_atom": 4.9, "centre_eV": -2.27, "lower_mark_eV": -4.0, "upper_mark_eV": -1.0}}, "shares_within_0.3_eV_of_the_valence_band_top_percent": {"Se 4p": 81, "Bi 6s": 10, "Bi 6p": 4, "Ca 3d": 2, "the rest": 3}, "shares_within_0.3_eV_of_the_conduction_band_bottom_percent": {"Bi 6p": 64, "Se 4p": 12, "Ca 3d": 2, "the rest": 21}, "shares_of_the_highest_filled_state_percent": {"Se 4p": 85, "Bi 6s": 10, "Bi 6p": 1, "the rest": 4}, "shares_of_the_lowest_empty_state_percent": {"Bi 6p": 67, "Se 4p": 5, "the rest": 28}}, "ground_state": {"method": "r²SCAN+rVV10", "program": "our DFT code", "energy_above_hull_meV_per_atom": 15, "magnetic_order": "none"}, "notes_on_the_results": {"notes": ["Part of Bi 6p lies far down, among the s bands, which pull its lower mark down to −10.7 eV, and can pull its centre too, which comes out at −3.96 eV, so neither is given as a value."]}, "run_times": {"this_property": ["Our DFT code, r²SCAN+rVV10 single point with density of states, 2 runs (9 atoms, 147 k-points, 900-point k-mesh for the density of states): 15 to 17 s each on 16 vCPUs (AMD EPYC).", "Of these, the runs added for the analysis of the shells (methods run: r²SCAN+rVV10) used 4.5 vCPU-minutes.", "Of these, the runs added for the analysis of the band edges (methods run: r²SCAN+rVV10) used 4.0 vCPU-minutes.", "A calculation may also rest on runs that weren't added for it."]}}